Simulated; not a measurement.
{"formula": "Ag2Se", "space_group": "P2_12_12_1", "property": "surface energy and work function", "of": {"face": "(0 1 0)", "termination": "Ag, with Ag at 0.80 Å and Se at 1.59 Å beneath it as cut"}, "method": {"name": "r²SCAN on a slab", "program": "dft"}, "notes": ["The slab is bare and stoichiometric. A learned potential (PET-OMat) chose its cut and starting positions, from which r²SCAN relaxed it, with its middle held.", "The remaining notes are on the crystal's structure and ground state.", "r²SCAN puts Cu's and Ag's filled d levels too high, so such a compound's gap is typically 0.6 to 1.1 eV too narrow, and can close."], "caution": "Some of these results are doubtful; see the notes after them.", "values": {"surface_energy_J_per_m2": null, "work_function_eV": null}, "structure": {"cell": {"a": 4.441, "b": 7.067, "c": 7.691}, "sites": [["Ag", "4a", 0.0204, 0.2313, 0.3757], ["Ag", "4a", 0.1861, 0.6181, 0.5564], ["Se", "4a", 0.1209, 0.9931, 0.6618]], "relaxed_in": "r²SCAN", "starting_structure": "a measured one from the Crystallography Open Database", "slab": {"atoms": 24, "thickness_A": 14.1, "surface_cell": {"a": 4.44, "b": 7.69, "gamma": 90.0}}}, "ground_state": {"method": "r²SCAN", "program": "dft", "energy_above_hull_meV_per_atom": 0, "magnetic_order": "none"}, "notes_on_the_results": {"notes": ["More than 3.5 Å below the face, neighbouring atoms move 0.8 Å against each other as the slab relaxes, so it may no longer be a piece of this crystal. So its figures are unreliable, and none is given as a value.", "The cut breaks 23.4 Ag–Ag (2.94 to 3.15 Å) and 11.7 Ag–Se (2.65 to 2.79 Å) bonds per nm², besides 5.9 Ag–Se (3.31 Å) contacts, for the two new faces together."], "on_the_method": {"known_error": "None applies, since it gives no value."}}, "run_times": {"this_property": ["The learned potential PET-OMat, first guess at the structure, which DFT may not use (12 atoms): 7 s on 4 vCPUs (Intel Xeon).", "The learned potential PET-OMat, screening and relaxations of candidate slabs, 3 runs (at most 112 atoms): from 85 s (1 face) to 7.5 min (13 faces) on 16 vCPUs, summing to 11 min.", "r²SCAN relaxation in a fixed cell, 3 runs (cell with vacuum): from 60 s (24 atoms, 45 k-points, 6 steps) to 2.9 min (36 atoms, 30 k-points, 8 steps) on 16 vCPUs, summing to 5.0 min.", "r²SCAN single point, 3 runs: from 2.0 min (12 atoms, 936 k-points) to 4.6 min (12 atoms, 952 k-points) on 4 vCPUs (Intel Xeon), summing to 11 min.", "r²SCAN single point, 3 runs: from 32 s (12 atoms, 1,040 k-points) to 63 s (24 atoms, 104 k-points, cell with vacuum) on 16 vCPUs (AMD EPYC), summing to 2.5 min.", "r²SCAN single point with band energies (36 atoms, 56 k-points, bands at 16 k-points, cell with vacuum): 5.8 min on 4 vCPUs (Intel Xeon 6975P-C).", "Together these used 6.0 vCPU-hours.", "These runs were for 3 cuts of its faces together."]}}